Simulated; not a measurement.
{"formula": "Ga2V3O8", "space_group": "C2/c", "property": "band gap and magnetic moments under pressure", "method": {"name": "r²SCAN+U (U = 1 eV on V), from cells of slightly less and more volume with the shape and atoms relaxed, at 0 K", "program": "dft", "known_error": "In our tests of r²SCAN on nine mostly stiff crystals without moments, the gap's dE/d ln V was on average 1.0 eV from the measured one and its dE/dP 7 meV per GPa, though a soft crystal's error per GPa can be many times that, and those tests say nothing of a magnet's slopes."}, "notes": ["The remaining notes are on the crystal's structure and ground state.", "In our tests on oxides, the gap in r²SCAN with a U missed measured ones by 0.5 eV on average, and was about as often too wide as too narrow.", "r²SCAN+U can choose the wrong magnetic order, or give one to a crystal that really has none.", "With a U, an order of the d orbitals can distort a crystal far more than it really does."], "caution": "The crystal's structure or ground state is in some doubt; see the notes after the results.", "structure": {"cell": {"a": 5.902, "b": 11.497, "c": 8.255, "beta": 90.3}, "sites": [["Ga", "8f", 0.2472, 0.129, 0.3867], ["V", "4c", 0.25, 0.25, 0], ["V", "4e", 0, 0.3897, 0.25], ["V", "4e", 0, 0.8833, 0.25], ["O", "8f", 0.002, 0.3659, 0.4753], ["O", "8f", 0.0062, 0.1333, 0.9864], ["O", "8f", 0.24, 0.4974, 0.2397], ["O", "8f", 0.2488, 0.2582, 0.2464]], "relaxed_in": "r²SCAN+U (U = 1 eV on V)", "starting_structure": "a calculated one from the Alexandria database"}, "values": {"gap_slope_with_pressure_meV_per_GPa": -17.6, "gap_slope_with_log_volume_eV": 2.97, "least_direct_gap_slope_with_log_volume_eV": 1.69, "log_moment_slope_with_log_volume": 0.31, "hydrostatic_bulk_modulus_GPa": 169}, "ground_state": {"method": "r²SCAN+U", "program": "dft", "energy_above_hull_meV_per_atom": 27, "band_gap_eV": 0.48, "magnetic_order": "ferrimagnetic", "kind_of_order_is_decided_in_this_method": false}, "notes_on_the_results": {"notes": ["With 2% less and more volume (steps of 0.02 in ln V), and the shape and atoms relaxed, in the same magnetic order, the pressure changes by +3.49 and −3.26 GPa, which is a bulk modulus of 169 GPa. Each 1% of volume changes a by 0.30%, b by 0.34% and c by 0.36%, and the angles too.", "The r²SCAN+U gap changes by −59 meV when squeezed and by +60 meV when stretched, so dE/d ln V is 2.97 eV and dE/dP is −17.6 meV per GPa.", "The least direct gap changes by −31 meV when squeezed and by +36 meV when stretched, so its dE/d ln V is 1.69 eV and its dE/dP is −10.0 meV per GPa.", "The integral of the spin density's size, which is 0.40 μB per atom, changes by −0.64% when squeezed and by +0.62% when stretched, so d ln m/d ln V is 0.31. The net moment doesn't change.", "The remaining notes are on the crystal's structure and ground state.", "The crystal's relaxation began in space group Cmce with 26 atoms in the primitive cell, and didn't keep that symmetry.", "The magnetic order is undecided, since the lowest states are too close to rank with confidence.", "The gap depends on the order: in r²SCAN+U and on the same k-points, another state, with opposed spins and no net moment, has a gap that is 0.11 eV wider.", "Against the structure on which the magnetic orders were first compared, the lowest one's relaxation shifts atoms by up to 0.07 Å."]}, "run_times": {"this_property": ["r²SCAN+U relaxation in a fixed cell, 7 runs (26 atoms, 160 k-points, spin-polarised): from 59 s (2 steps) to 2.2 min (7 steps) on 16 vCPUs (AMD EPYC), summing to 13 min.", "r²SCAN+U single point with band energies, 3 runs (26 atoms, 160 k-points, spin-polarised): from 30 s to 45 s (both of those: bands at 45 k-points) on 16 vCPUs (AMD EPYC), summing to 1.9 min.", "Together these used 4.0 vCPU-hours."]}}